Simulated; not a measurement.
{"formula": "Ca2TiO4", "space_group": "I4/mmm", "property": "effective masses", "method": {"name": "r²SCAN without spin–orbit coupling or phonons, as the bare bands' conductivity masses, averaged over each edge's carriers at 300 K", "program": "The DFT code and BoltzTraP2 26.3.1", "known_error": "In our tests against HSE06 with spin–orbit coupling, r²SCAN's mean masses were 8% off for the electrons of 12 semiconductors and 13% off for the holes of nine, which were mostly too light."}, "notes": ["A carrier's mass is the harmonic mean over directions.", "The distance to the next band is the least at one k-point, among the states within 0.1 eV of the edge.", "Values are capped at 50 mₑ. A heavier mass is only rough, and the interpolation's noise can make it far too light.", "Coordinates of k are in the reciprocal axes of the conventional cell.", "The remaining notes are on the crystal's structure and ground state.", "The gap in r²SCAN is typically 20 to 30% too narrow, by our tests."], "caution": "The crystal's structure or ground state is in some doubt; see the notes after the results.", "values": {"electron_mass_mₑ": 0.65, "electron_masses_by_direction_mₑ": {"in the ab plane": 0.43, "along c": "over 50"}, "electron_density_of_states_mass_mₑ": 1.9, "effective_density_of_conduction_states_at_300_K_per_cm3": 6.5e+19, "conduction_bottom_at": "Γ", "distance_to_the_next_conduction_band_eV": 0.77, "hole_mass_mₑ": 1.5, "hole_masses_by_direction_mₑ": {"in the ab plane": 2.2, "along c": 0.88}, "hole_density_of_states_mass_mₑ": 3.1, "effective_density_of_valence_states_at_300_K_per_cm3": 1.4e+20, "valence_top_at": "zone-boundary point k = (0.5, 0.5, 0)", "distance_to_the_next_valence_band_eV": 0.27}, "structure": {"cell": {"a": 3.817, "c": 11.887}, "sites": [["Ca", "4e", 0, 0, 0.3538], ["Ti", "2a", 0, 0, 0], ["O", "4c", 0, 0.5, 0], ["O", "4e", 0, 0, 0.1657]], "relaxed_in": "r²SCAN", "starting_structure": "a calculated one from the Materials Project"}, "ground_state": {"method": "r²SCAN", "program": "dft", "energy_above_hull_meV_per_atom": 43, "magnetic_order": "none"}, "notes_on_the_results": {"notes": ["Electrons, whose edge lies at Γ: 0.43 mₑ in the ab plane and 550 along c, with a harmonic mean of 0.65. Their density-of-states mass, with all bands and valleys, is 1.89 mₑ. At the edge's own wavevector, the next band lies 0.86 eV higher. Among the states within 0.1 eV of the edge, that vertical distance falls to about 0.77 eV.", "The remaining notes are on the crystal's structure and ground state.", "The crystal lies 43 meV per atom above another structure of this formula, one built by analogy with a form of Ca₂GeO₄, in space group Pnma."]}, "run_times": {"this_property": ["r²SCAN single point with band energies, 7 runs (7 atoms, 100 k-points): from 6 s (bands at 1 k-point) to 14 s (bands at 248 k-points) on 4 vCPUs (AMD EPYC), summing to 68 s.", "BoltzTraP2, band interpolation and Boltzmann transport (7 atoms, 4 bands, 653 irreducible k-points): 29 s on 4 vCPUs (Intel Xeon).", "Together these used 6.5 vCPU-minutes."]}}